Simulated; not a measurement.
{"formula": "MnB", "space_group": "Pnma", "property": "relaxed structure and ground state", "method": {"name": "PBE0", "program": "dft", "in_general": "The crystal is relaxed with density functional theory in a plane-wave PAW code, using PBE0, a hybrid functional with a quarter of exact exchange, with spin. DFT starts from a learned potential's guess (PET-MAD or PET-OMat) where that lies near the starting structure, and from the starting structure too where the guess goes far. A few collinear magnetic orders are tried wherever a moment survives, and the relaxation keeps the starting symmetry unless such an order lowers it. All this is at 0 K, for perfectly ordered crystals, without zero-point energy, spin–orbit coupling, a Hubbard U or long-range dispersion forces. Here r²SCAN relaxes each crystal first and searches its magnetic orders. PBE0 then relaxes it again on a coarser k-mesh, and its energy is corrected to the usual mesh by the change that r²SCAN shows between the two. In HSE06, where we tested it, that leaves an error of about 2 meV per atom in an insulator, and up to 20 in a metal. Where both functionals give a crystal no moments and a gap of over 0.15 eV, and r²SCAN shows that the coarser mesh displaces its structure, that is corrected in the same way.", "caveats": ["In a magnetic alloy or element, PBE0 has several states of the d orbitals, and one of lower symmetry may lie below this one. In our tests in HSE06 one did in four of eight such metals, by 0.04 to 0.21 eV per atom. Opposed spins can themselves lower the symmetry and reach such a state, so the difference between the two orders may be off by as much."]}, "notes": ["In a magnetic alloy or element, PBE0 has several states of the d orbitals, and one of lower symmetry may lie below this one. In our tests in HSE06 one did in four of eight such metals, by 0.04 to 0.21 eV per atom. Opposed spins can themselves lower the symmetry and reach such a state, so the difference between the two orders may be off by as much.", "PBE0 began from r²SCAN's result, and ran on a coarser k-mesh. Its energy is corrected to the usual mesh by the change that r²SCAN shows between the two, which in a metal leaves it uncertain by 5 to 20 meV per atom."], "values": {"volume_Å3_per_atom": 9.2, "density_g_per_cm3": 5.93, "formation_energy_eV_per_atom": -0.109, "band_gap_eV": 0.0, "magnetic_order": "ferromagnetic", "net_spin_moment_μB_per_formula_unit": 3.06, "largest_atomic_spin_moment_μB": 3.19}, "structure": {"cell": {"a": 5.838, "b": 2.946, "c": 4.278}, "sites": [["Mn", "4c", 0.1798, 0.25, 0.1209], ["B", "4c", 0.0329, 0.25, 0.6077]], "relaxed_in": "PBE0", "starting_structure": "a measured one from the Crystallography Open Database", "before_relaxation": {"space_group": "Pnma", "cell": {"a": 5.563, "b": 2.977, "c": 4.147}, "sites": [["Mn", "4c", 0.1759, 0.25, 0.1208], ["B", "4c", 0.0341, 0.25, 0.6128]]}}, "measured": ["Measured at 300 K: a = 5.563 Å, b = 2.977 Å and c = 4.147 Å (Bocarsly et al., Chemistry of Materials, 2019; COD 4003013). The relaxed volume is 7.1% larger. In the measured cell, the relaxed fractional coordinates put every atom within 0.03 Å of its measured place."], "notes_on_the_results": {"notes": ["Relaxed MnB: space group Pnma, 8 atoms in the primitive cell, 9.20 Å³ per atom, 5.93 g/cm³", "Neighbours: Mn has 7 B at 2.23 to 2.36 Å and 8 Mn (4 at 2.72, 2 at 2.77 and 2 at 2.95 Å). B has 2 B at 1.78 Å (112° apart) and 7 Mn at 2.23 to 2.36 Å.", "Formation energy: −0.109 eV per atom, from antiferromagnetic δ-Mn (space group Im-3m, not its usual form) and α-rhombohedral B (space group R-3m).", "Magnetism: ferromagnetic, with a net moment of 3.06 μB per formula unit (μ₀M = 1.938 T). The moments within atomic spheres, whose radii are about 0.4 of each atom's shortest bond and so grow with it, are Mn 3.19, B −0.16 μB. r²SCAN searched the magnetic orders from 18 collinear starts, and its best with opposed spins was then relaxed in PBE0 too. In PBE0 that lies 71 meV per Mn above parallel spins, give or take 40 on these k-meshes. In r²SCAN itself, the best order with opposed spins lies 114 meV per Mn above parallel spins.", "r²SCAN had relaxed the crystal to 8.32 Å³ per atom.", "Band gap (PBE0): none, so it is a metal."]}, "run_times": {"this_calculation": ["r²SCAN single point, 16 runs: from 6 s (8 atoms, 120 k-points, spin-polarised) to 13 s (8 atoms, 480 k-points, spin-polarised, light settings) on 4 vCPUs (AMD EPYC), summing to 2.5 min.", "r²SCAN single point, 14 runs (spin-polarised): from 4 s (16 atoms, 240 k-points, light settings) to 13 s (16 atoms, 576 k-points) on 16 vCPUs (AMD EPYC), summing to 1.7 min.", "r²SCAN relaxation, 5 runs (spin-polarised): from 8 s (8 atoms, 540 k-points, 6 steps) to 62 s (16 atoms, 324 k-points, 8 steps) on 16 vCPUs (AMD EPYC), summing to 1.9 min.", "PBE0 single point, 6 runs (spin-polarised): from 2.4 min to 12 min (both of those: 8 atoms, 216 k-points) on 16 vCPUs, summing to 33 min.", "PBE0 relaxation, 3 runs (spin-polarised): from 8.7 min (8 atoms, 216 k-points, 8 steps) to 36 min (16 atoms, 108 k-points, 9 steps) on 16 vCPUs, summing to 55 min.", "Together these used 25 vCPU-hours."]}}